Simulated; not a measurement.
{"formula": "Hf4Ni15Sn", "space_group": "P4/mmm", "property": "Mössbauer parameters", "of": {"nucleus": "119Sn"}, "method": {"name": "r²SCAN", "program": "dft", "known_error": "In our tests its isomer shifts missed 27 measured ones by 0.12 mm/s on average, and its splittings were typically a quarter off, and too large for tin(II)."}, "notes": ["The parameters are for atoms at rest. Velocities are for the γ ray of 23.87 keV. The splitting has the sign of eQVzz, for the excited level's tabulated quadrupole moment Q of −132 mb (Stone, IAEA, INDC(NDS)-0833, 2021).", "The isomer shift is against CaSnO₃ or SnO₂, from the density at the nucleus by a straight line that is fitted to the measured shifts of 27 sites. How well it ranks similar crystals hasn't been tested.", "Spin–orbit coupling is left out, which can move the gradients at and beside Hf and Sn. In our tests it moved some heavy elements' by next to nothing, and Bi's in Bi₂Se₃ by over half."], "structure": {"cell": {"a": 3.692, "c": 18.447}, "sites": [["Hf", "2g", 0, 0, 0.1991], ["Hf", "2g", 0, 0, 0.3995], ["Ni", "1c", 0.5, 0.5, 0], ["Ni", "2e", 0, 0.5, 0.5], ["Ni", "2h", 0.5, 0.5, 0.1997], ["Ni", "2h", 0.5, 0.5, 0.4001], ["Ni", "4i", 0, 0.5, 0.1004], ["Ni", "4i", 0, 0.5, 0.3001], ["Sn", "1a", 0, 0, 0]], "relaxed_in": "r²SCAN", "starting_structure": "a calculated one from the Alexandria database"}, "values": {"sites": {"Sn": {"isomer_shift_mm_per_s": 1.38, "quadrupole_splitting_mm_per_s": -0.15, "Vzz_1e21_V_per_m2": 1.76, "asymmetry": 0, "Vzz_axis": "along c"}}}, "ground_state": {"method": "r²SCAN", "program": "dft", "energy_above_hull_meV_per_atom": 15, "magnetic_order": "none"}, "notes_on_the_results": {"notes": ["At Sn, a coarser mesh of k-points changes the quadrupole splitting by 0.01 mm/s.", "By Löwdin's projections, Sn's valence shell holds 1.46 s and 3.10 p electrons, of which the p orbital along the axis of Vzz holds 1.03 electrons, and the two across it 1.03 each on average. These counts move charge from anions to cations, so they compare only between sites with like neighbours, and to about 0.03 electron. In our tests an imbalance of under 0.2 electron followed the gradient poorly. In a few test crystals an s electron was worth about +3.6 mm/s of shift, and a p electron −0.4."]}, "run_times": {"this_property": ["r²SCAN single point with electric field gradients, 2 runs (20 atoms): 45 s (507 k-points) and 61 s (864 k-points) on 16 vCPUs (Intel Xeon).", "r²SCAN single point (20 atoms, 900 k-points): 2.5 min on 16 vCPUs (Intel Xeon).", "Together these used 68 vCPU-minutes."]}}